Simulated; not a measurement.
{"formula": "PdAsO4·H2O", "space_group": "C2/c", "property": "orbital make-up of the electronic states", "method": {"name": "r²SCAN, with Löwdin's projections of the states", "program": "our DFT code", "known_error": "In our tests on 61 crystals, our DFT code and VASP agreed within 0.05 eV on a centre and 1 point on a share nine times in ten, but another choice of orbitals often changes a share by 10 to 60% of itself, and typically moves a centre by 0.1 eV, or by 0.3 for an early metal's d and 0.7 for a metal's p."}, "notes": ["Our DFT code projects the states on free atoms' orbitals, made orthogonal by Löwdin's method, and our own script averages over energy, so counts and shares are approximate.", "A shell's centre is the mean energy of the middle 80% of its filled states, over all its element's atoms, and its marks are the means around their 10% and 90% points. Its count includes its share of the bonds, so a formally empty shell has one too.", "What a shell has below the lowest energy that is counted, as in the 2s bands of N, O and F, is left out, so its count can be short.", "Energies are from the valence-band top, and states are counted down to −12 eV, or −17 for As 4s. A shell may have gaps between its marks, so its centre is a mean and needn't be a level. Weight in a distant band can pull a mark far out, and the centre too.", "The shares of the highest filled and the lowest empty state are means over any states that are degenerate with them. Those within 0.3 eV can differ, since a flatter band nearby can outweigh that state.", "The rest of the states lies in shells that aren't named, such as most elements' outer s, or in no orbital, as between the atoms. Most metals' empty p shells aren't projected on, so their neighbours' counts and shares take in part of that weight.", "The remaining notes are on the crystal's structure and ground state.", "r²SCAN can choose the wrong magnetic order, or give one to a crystal that really has none."], "caution": "The crystal's structure or ground state is in some doubt; see the notes after the results.", "values": {"filled_shells": {"Pd 4d": {"electrons_per_atom": 8.1, "centre_eV": -2.88, "lower_mark_eV": -6.1, "upper_mark_eV": -0.5}, "H 1s": {"electrons_per_atom": 0.4, "centre_eV": -7.96, "lower_mark_eV": -9.1, "upper_mark_eV": -4.7}, "As 4s": {"electrons_per_atom": 0.5, "centre_eV": -9.4, "lower_mark_eV": -9.7, "upper_mark_eV": -5.8}, "As 4p": {"electrons_per_atom": 1.2, "centre_eV": -5.42, "lower_mark_eV": -6.8, "upper_mark_eV": -2.2}, "O 2p": {"electrons_per_atom": 4.9, "centre_eV": -3.69, "lower_mark_eV": -7.6, "upper_mark_eV": -1.0}}, "shares_within_0.3_eV_of_the_valence_band_top_percent": {"O 2p": 48, "Pd 4d": 46, "the rest": 6}, "shares_within_0.3_eV_of_the_conduction_band_bottom_percent": {"Pd 4d": 59, "O 2p": 33, "As 4p": 1, "the rest": 6}, "shares_of_the_highest_filled_state_percent": {"O 2p": 51, "Pd 4d": 44, "the rest": 5}, "shares_of_the_lowest_empty_state_percent": {"Pd 4d": 63, "O 2p": 29, "As 4p": 1, "the rest": 7}}, "structure": {"cell": {"a": 7.042, "b": 7.891, "c": 7.551, "beta": 112.17}, "sites": [["Pd", "4c", 0.25, 0.25, 0], ["H", "8f", 0.0841, 0.0385, 0.7009], ["As", "4e", 0, 0.4264, 0.25], ["O", "4e", 0, 0.8869, 0.25], ["O", "8f", -0.0083, 0.3069, 0.4326], ["O", "8f", 0.2191, 0.4564, 0.8352]], "relaxed_in": "r²SCAN", "starting_structure": "a calculated one from the Open Quantum Materials Database"}, "ground_state": {"method": "r²SCAN", "program": "our DFT code", "energy_above_hull_meV_per_atom": 10, "magnetic_order": "antiferromagnetic"}, "notes_on_the_results": {"notes": ["The remaining notes are on the crystal's structure and ground state.", "Without a U, the gap in r²SCAN of a compound with moments on an open d shell can be several times too narrow."]}, "run_times": {"this_property": ["Our DFT code, r²SCAN single point with density of states (36 atoms, 4×4×4 k-mesh, 504-point k-mesh for the density of states, spin-polarised): 2.1 min on 16 vCPUs (Intel Xeon)."]}}